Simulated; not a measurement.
{"formula": "Cs2KVBr6", "space_group": "Fm-3m", "property": "magnetic ground state among collinear orders", "method": {"name": "r²SCAN+U+rVV10 (U = 1 eV on V)", "program": "dft", "known_error": "On oxides and halides with a U in our tests, it told rightly whether a magnet has a net moment or is an antiferromagnet in 158 of 184, missed measured ordered moments by 0.3 μB on average, and gave an order to 10 of 11 that really have none. Its competing phases and elements may have used any of our builds. Put on one zero, their energies agreed within 0.13 meV per atom in nine of ten, but about one magnetic run in fifty ended in another state."}, "notes": ["The moments are spins alone, and a site's is that within a sphere whose radius is about 0.4 of its atom's shortest bond.", "In our tests on five chlorides and bromides, the gap in r²SCAN with a U was up to 1.5 eV too narrow."], "caution": "Some of these results are doubtful; see the notes after them.", "values": {"magnetic_order": "ferromagnetic", "kind_of_order_is_decided_in_this_method": false, "net_moment_μB_per_formula_unit": 2.0, "magnetisation_T": 0.066, "site_moments_μB": {"V": 1.84}, "list_of_orders": [{"order": "spins opposed in half of the V–V pairs at 7.92 Å", "energy_meV_per_magnetic_atom": -0.2}, {"order": "spins opposed in 2/3 of the V–V pairs at 7.92 Å", "energy_meV_per_magnetic_atom": -0.1}, {"order": "parallel spins", "energy_meV_per_magnetic_atom": 0}, {"order": "no moments", "energy_meV_per_magnetic_atom": 1940}]}, "structure": {"cell": {"a": 11.194}, "sites": [["Cs", "8c", 0.25, 0.25, 0.25], ["K", "4a", 0, 0, 0], ["V", "4b", 0.5, 0.5, 0.5], ["Br", "24e", 0.2729, 0, 0]], "relaxed_in": "r²SCAN+U+rVV10 (U = 1 eV on V)", "starting_structure": "a calculated one from the Open Quantum Materials Database"}, "ground_state": {"method": "r²SCAN+U+rVV10", "program": "dft", "energy_above_hull_meV_per_atom": 20}, "notes_on_the_results": {"notes": ["By their coarse meshes of k-points, the list's energies can be several meV off.", "The magnetic order is undecided, since the lowest states are too close to rank with confidence. One of them has opposed spins and no net moment, and the values are for another. The spins lie 7.9 Å or more apart and hardly couple, so they would be paramagnetic at all but the lowest temperatures.", "No state is clearly lower than this one, of those found from four collinear starts. The list's distances and energies, per V, are from rougher runs with fewer k-points, on the structure relaxed from parallel spins. With the full k-points, and relaxed only where that promised a gain, the best other state lies 0.2 meV per V lower. That is so slight that parallel spins are shown by convention. The gap depends on the order: in r²SCAN+U+rVV10 and on the same k-points, another state, with opposed spins and no net moment, has a gap that is 0.10 eV wider.", "The electrons with a U may settle in several states, and this is the lowest that a search found in this cell. The orbitals with a U have less symmetry than the starting structure, and the atoms were free to follow. A run that starts from free atoms' orbitals, with high parallel spins, ends instead in a metal. That lies 47 meV per atom above the lowest state that a search of the orbitals finds, with both on a starting guess that a learned potential had relaxed and DFT hadn't."]}}